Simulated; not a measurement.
{"formula": "La7Y2", "space_group": "P-62m", "property": "magnetic ground state among collinear orders", "method": {"name": "r²SCAN", "program": "dft", "known_error": "On metals with no moment on V to Ni or in an f shell in our tests, it told rightly whether a magnet has a net moment or is an antiferromagnet in 4 of 7, gave moments to 7 of 18 that have no magnetic order, and made weak magnets' moments several times too large. Its competing phases and elements may have used any of our builds. Put on one zero, their energies agreed within 0.13 meV per atom in nine of ten, but about one magnetic run in fifty ended in another state."}, "notes": ["The moments are spins alone, and a site's is that within a sphere whose radius is about 0.4 of its atom's shortest bond.", "A label such as La1 counts that element's sites, in the structure's order.", "The polarisation is averaged over about 0.1 eV."], "caution": "Some of these results are doubtful; see the notes after them.", "structure": {"cell": {"a": 10.255, "c": 3.667}, "sites": [["La", "1a", 0, 0, 0], ["La", "3f", 0.3649, 0, 0], ["La", "3g", 0.6951, 0, 0.5], ["Y", "2d", "1/3", "2/3", 0.5]], "relaxed_in": "r²SCAN", "starting_structure": "a calculated one from the Alexandria database"}, "values": {"magnetic_order": "ferrimagnetic", "kind_of_order_is_decided_in_this_method": false, "net_moment_μB_per_formula_unit": 0.19, "magnetisation_T": 0.007, "site_moments_μB": {"La1": 0.03, "La3": [0.18, -0.27]}, "spin_polarisation_at_fermi_level_percent": 0, "list_of_orders": [{"order": "parallel spins on La3 with the smaller La3 opposed (0.2 μB on only 1/3 of the La)", "energy_meV_per_magnetic_atom": -4.3}, {"order": "no moments", "energy_meV_per_magnetic_atom": 0}]}, "ground_state": {"method": "r²SCAN", "program": "dft", "energy_above_hull_meV_per_atom": 36}, "notes_on_the_results": {"notes": ["By their coarse meshes of k-points, the list's energies can be several meV off.", "Another structure of this formula, one from Alexandria in space group P-31m, lies 19 meV per atom below the crystal.", "The magnetic order is undecided, since most of the net moment is that of La spins, alone or in chains or layers, on which the other spins' couplings largely cancel, and no order was obtained that differs only in that these alternate. The values are for the one that ends lowest. Spins are parallel out to 3.67 Å, and opposed in 2/3 of the La3–La3 pairs at 5.42 Å and in 2/3 at 6.19 Å. DFT often gives a metal weak moments that the real one lacks, so this one's may not be real.", "This is the lowest state found from 13 collinear starts. The list's distances and energies, per magnetic atom, are from rougher runs with fewer k-points, on the structure relaxed from parallel spins. With the two compared states relaxed and with the full k-points, this state lies 8.6 meV per magnetic atom below the state without moments. The atoms that count as magnetic here are 3/7 of the La.", "In its magnetic order, a distortion shifts atoms by up to 0.03 Å, which is averaged out in the structure that is given."]}}